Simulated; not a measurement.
{"formula": "TiNi4Pt", "space_group": "P6/mmm", "property": "plasma frequency and Fermi velocity", "method": {"name": "r²SCAN", "program": "The DFT code and BoltzTraP2 26.3.1", "known_error": "In our tests on 28 metals, its plasma frequencies missed the measured ones by 13% in the median and were mostly too high, most of all in the magnets Fe and FeSn, at 1.7 and 2.6 times the measured."}, "notes": ["BoltzTraP2 interpolated the bands from 560 irreducible k-points. The sums over the Fermi surface are at 300 K, without spin–orbit coupling. The plasma frequency is Drude's, unscreened. All electrons are taken to have one mean free path λ, which isn't calculated. Correlations that make electrons heavier are left out.", "These are the figures of the magnetic order that is given, and can change much with that order."], "caution": "The crystal's structure or ground state is in some doubt; see the notes after the results.", "values": {"plasma_frequency_eV": 2.54, "rms_fermi_velocity_1e5_m_per_s": 2.19, "resistivity_times_mean_free_path_1e-16_ohm_m2": 20.5, "lowest_plasma_frequency_eV": 2.22, "highest_plasma_frequency_eV": 3.09, "resistivity_times_mean_free_path_along_best_axis_1e-16_ohm_m2": 12.1, "resistivity_times_mean_free_path_along_worst_axis_1e-16_ohm_m2": 31.3}, "structure": {"cell": {"a": 4.055, "c": 5.085}, "sites": [["Ti", "1a", 0, 0, 0], ["Ni", "4h", "1/3", "2/3", 0.2529], ["Pt", "1b", 0, 0, 0.5]], "relaxed_in": "r²SCAN", "starting_structure": "a calculated one from the Alexandria database"}, "ground_state": {"method": "r²SCAN", "program": "dft", "energy_above_hull_meV_per_atom": 100, "magnetic_order": "antiferromagnetic", "kind_of_order_is_decided_in_this_method": false}, "notes_on_the_results": {"notes": ["The plasma frequency is 2.22 eV in the ab plane and 3.09 along c, with a root mean square of 2.54. On their own k-mesh, these sums have 0.62 states per eV and atom at the Fermi level.", "The resistivity times λ is 31.3 × 10⁻¹⁶ Ω m² in the ab plane and 12.1 along c, with a harmonic mean of 20.5.", "The remaining notes are on the crystal's structure and ground state.", "The magnetic order is undecided, since the lowest states are too close to rank with confidence. DFT often gives a metal weak moments that the real one lacks, so this one's may not be real."]}, "run_times": {"this_property": ["r²SCAN single point with band energies (6 atoms, 1,440 k-points, bands at 95 k-points, spin-polarised): 44 s on 4 vCPUs (Intel Xeon).", "r²SCAN single point with band energies, 4 runs (6 atoms, 1,440 k-points, spin-polarised): from 22 s (bands at 320 k-points) to 61 s (bands at 560 k-points) on 16 vCPUs (Intel Xeon), summing to 2.6 min.", "BoltzTraP2, band interpolation and Boltzmann transport, 3 runs (6 atoms, 10 bands): from 7 s (95 irreducible k-points) to 11 s (560 irreducible k-points) on 4 vCPUs (AMD EPYC), summing to 25 s.", "Together these used 46 vCPU-minutes."]}}